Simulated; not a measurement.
{"material": "Ruddlesden–Popper Sr₅Ti₄O₁₃ with 2 Pb for Sr in 2 formula units, in the lowest arrangement found, stress-free", "wanted": "its permittivity, soft modes and gap, as a capacitor's dielectric", "series": ["Ruddlesden–Popper Sr₅Ti₄O₁₃ with 2 M for Sr in 2 formula units, in the lowest arrangement found, stress-free: M changes", "Ruddlesden–Popper Sr₅Ti₄O₁₃ with n times 1 Pb for Sr, in the lowest arrangement found, stress-free: the share changes"], "method": "Plane-wave PAW DFT in VASP 6.6.1 (a patched build, r10), at 0 K and without spin, in a neutral periodic cell, Sr₈Pb₂Ti₈O₂₆. It has a cutoff of 600 eV, mostly the GW potentials, a correction for Pulay stress, and 16 k-points, moved a quarter of a step off Γ. The learned potential PET-MAD relaxed all 15 distinct arrangements of the added and missing atoms. It then searched for distortions from 241 shaken starts, and PBEsol relaxed its lowest 6 minima and went on from the lowest. The arrangements had two searches, of which the second and longer favoured symmetric ones, and replaced the first only if PBEsol put it 3 meV per formula unit lower. As the cell repeats, its added Pb atoms form endless rows of sites under 4 Å apart. Each functional relaxed the atoms and the lattice itself, and went on downhill wherever a vibration at Γ was unstable, alone or with a strain, whose stiffness was taken from the learned potential. So only distortions with this cell's period were tried. PBEsol then relaxed the cell again from forms in which some or all of its oppositely polarised chains of octahedra were made parallel. None ended in another form of this phase that was clearly lower. Force constants are by central differences: along all 129 directions in PBEsol, and along the soft and polar ones (29 in r²SCAN+rVV10 and 29 in the LDA) in the others, with PBEsol's between the rest. Optical permittivities and Born charges are by perturbation theory, which VASP doesn't have for meta-GGAs. So each permittivity that is labelled r²SCAN+rVV10 has that functional's structure and forces, but PBEsol's optical part and Born charges on that structure. For fields of 1 MV/cm, the atoms are relaxed at fixed strain under the field's forces on their zero-field Born charges, with the symmetry that the field leaves. Gaps are on a finer mesh through Γ. A hybrid's is for the r²SCAN+rVV10 structure, as PBEsol's gap there plus the hybrid's change from it on a coarse mesh. The dielectric-dependent hybrid is PBE0 with its share of exact exchange set to 1 over PBEsol's mean optical permittivity there.", "definitions": "Permittivities are relative and at fixed strain, for one domain with classical ions at 0 K, and have no part from moving walls, hopping defects or carriers. a, b and c are the conventional axes of the ideal Ruddlesden–Popper structure, as this cell deforms them. Where it shears them, values along a, b and c are along the three perpendicular directions that lie nearest to them. A mean is a third of the trace. A numerical range is for every force constant being 0.1 eV/Å² stiffer or softer, and a permittivity is given as over a value where a direction that carries a dipole is too flat to resolve. The permittivity between two fields is the change in electric displacement over the change in field, each applied to the relaxed cell. An axis's soft mode is the lowest transverse vibration that gives at least a tenth of the ions' permittivity along it, or else the one that gives most. Where several give about a tenth, a slight change in the forces can change which that is. A negative frequency is an imaginary one. A polar distortion is one that allows a polarisation which the ions on their ideal sites wouldn't, and may be only a dopant's off-centring. Shifts are from the nearest ideal sites, less the anions' mean shift. Their polarisation has no part from the electrons, and includes that of the atoms that move around a dopant or vacancy, which isn't ferroelectricity. Space groups hold within 0.012 Å, and coordinations are Hoppe's effective ones. A cell's framework is the bonds of the cations on Ti's sites, up to 1.3 times each one's mean length. The cell counts as its phase while it keeps most of the ideal framework's bonds, gains few others, and keeps roughly its shape, so it may be tilted, distorted, or rebuilt around a dopant.", "known_errors": ["Against measurements, where the first method is judged by marks that were set beforehand. In these checks alone, a cell with any polar distortion counts as having a 1/ε of 0, since none of the measured crystals is ferroelectric.", "1/ε of titanates and KTaO₃ at room temperature, in r²SCAN+rVV10, PBEsol and the LDA: 5 values are off by a mean 46%, 61% and 32%, or with signs −43%, −61% and −12% (mark 20%). That misses. Scored again afterwards, with each polar cell's own permittivity: 5 values are off by a mean 36%, 42% and 32%, or with signs −33%, −41% and −12%.", "1/ε of rutile, titanates and BaZrO₃ under 50 K, in r²SCAN+rVV10, PBEsol and the LDA: 6 values are off by a mean 32%, 49% and 31%, or with signs −27%, −49% and −2.7% (mark 20%). That misses.", "1/ε between undoped oxides or their axes, in r²SCAN+rVV10, PBEsol and the LDA: 20 changes are off by 23%, 24% and 26% of their mean size (mark 50%); the sign is right in 20, 20 and 20 of 20 (mark 80%). That passes. Scored again afterwards, with each polar cell's own permittivity: 20 changes are off by 24%, 26% and 26% of their mean size; the sign is right in 20, 19 and 20 of 20.", "1/ε with doping or alloying, in rutile, perovskites and MgO, where Al in rutile has only a sign, in r²SCAN+rVV10, PBEsol and the LDA: 7 changes are off by 132%, 122% and 136% of their mean size (mark 50%); the sign is right in 8, 5 and 7 of 10 (mark 80%). That misses. Scored again afterwards, with each polar cell's own permittivity: 7 changes are off by 62%, 72% and 63% of their mean size; the sign is right in 8, 6 and 7 of 10.", "Whether a crystal, alloy or strained film is ferroelectric when cold, in r²SCAN+rVV10, PBEsol and the LDA: it's right in 17, 15 and 17 of 19 (mark 80%). That passes.", "SrTiO₃'s permittivity between ±1 MV/cm at room temperature, from a fit that is probably extrapolated, and which of two directions in rutile a field lowers more, in r²SCAN+rVV10, PBEsol and the LDA: 1 value is off by 39%, 54% and 17%, or with signs 39%, 54% and 17% (mark 30%); the sign is right in 1, 1 and 1 of 1 (mark 100%). That misses.", "Undoped oxides' soft modes at room temperature, in r²SCAN+rVV10, PBEsol and the LDA: 11 values are off by a mean 17%, 27% and 15%, or with signs −14%, −27% and −9% (mark 15%). That misses.", "Undoped oxides' lattice constants at room temperature, in r²SCAN+rVV10, PBEsol and the LDA: 12 values are off by a mean 0.2%, 0.3% and 1.2%, or with signs −0.2%, −0.3% and −1.2% (mark 0.5%). That passes.", "Undoped oxides' optical permittivity, which for the first method is PBEsol's on its structure, in r²SCAN+rVV10, PBEsol and the LDA: 7 values are off by a mean 15%, 16% and 15%, or with signs 15%, 16% and 15% (mark 10%). That misses.", "Undoped oxides' gaps, mostly optical ones, in HSE06, the dielectric-dependent hybrid, r²SCAN+rVV10, PBEsol and the LDA: 18 values are off by a mean 8%, 6%, 29%, 42% and 40%, or with signs −2.6%, 3.0%, −29%, −42% and −40% (mark 10%); 11 changes are off by 38%, 20%, 38%, 48% and 43% of their mean size (mark 50%); the sign is right in 10, 11, 10, 9 and 10 of 11 (mark 80%). That passes.", "A ferroelectric cell's permittivity is that of one frozen domain. So a dopant or strain that makes it more polar can lower it here, and yet raise it at room temperature, by bringing the Curie point nearer. No such permittivity has a check against measurements.", "A finer k-mesh moved a soft mode's force constant by up to 0.1 eV/Å² in rutile, anatase and SrTiO₃, which is about 3% of a permittivity of 100, and 30% of one of 1,000. Equivalent axes can differ by as much. Four cases were repeated whole on finer meshes, which moved their gaps by under 1%.", "In the first 63 repeats in Quantum ESPRESSO, with other potentials, PBEsol's 1/ε differed by a median 3%. Soft crystals differed more: KTaO₃'s permittivity was about 330 here and 2,500 there, and BaO's 109 and 75.", "A doped cell is one arrangement, and not an average over them. So the arrangement, and the cell's shape, can decide the sign of a change, and of a trend with the share.", "The learned potential slightly favours polar forms. Of the first 135 cells that were searched again from another seed, two ended lower, by 1 and 4 meV per formula unit. "], "doubts": ["Some of these results are doubtful; see the notes after them."], "mean_static_permittivity": {"r²SCAN+rVV10": 212, "LDA": 163}, "principal_static_permittivities": {"r²SCAN+rVV10": [106, 153, 377], "LDA": [88.9, 155, 245]}, "optical_permittivity_along_a_b_c": {"LDA": [6.3, 6.41, 6.24]}, "soft_mode_along_a_b_c_per_cm": {"r²SCAN+rVV10": [59, 53, 66], "LDA": [59, 90, 68]}, "its_share_of_the_ions'_permittivity": {"r²SCAN+rVV10": [0.11, 0.16, 0.35], "LDA": [0.11, 0.54, 0.21]}, "gap_eV": {"r²SCAN+rVV10": 1.92, "LDA": 1.48, "HSE06": 2.75, "dielectric-dependent hybrid": 2.79}, "dielectric-dependent_hybrid's_share_of_exact_exchange": 0.16, "space_group": {"r²SCAN+rVV10": "P-1", "PBEsol": "P-1", "LDA": "P-1"}, "a_b_c_A": {"r²SCAN+rVV10": [3.914, 3.888, 36.072], "LDA": [3.865, 3.847, 35.698]}, "angles_deg": {"r²SCAN+rVV10": [89.8, 91.3, 90.1], "LDA": [89.8, 91.2, 90.1]}, "volume_per_formula_unit_A3": {"r²SCAN+rVV10": 274.43, "LDA": 265.3}, "mean_polar_shift_of_Ti_along_a_b_c_A": {"r²SCAN+rVV10": [0.0, 0.0, 0.0], "LDA": [0.0, 0.0, 0.0]}, "mean_angle_at_the_anions_that_join_octahedra_deg": {"r²SCAN+rVV10": 172.8, "LDA": 170.9}, "what_explains_them_in_r²SCAN+rVV10": {"by_element": {"Sr": {"mean_bond_A": 2.723, "shortest_bond_A": 2.53, "coordination": 10.8, "largest_shift_A": 0.07}, "Pb": {"mean_bond_A": 2.55, "shortest_bond_A": 2.363, "coordination": 6.1, "largest_shift_A": 0.15}, "Ti": {"mean_bond_A": 1.95, "shortest_bond_A": 1.849, "coordination": 5.9, "largest_shift_A": 0.05}, "O": {"largest_shift_A": 0.37}}, "framework's_bonds": {"ideal": 48, "lost": 0, "new": 0}, "valence_edge": {"over_the_mean_potential_at_the_oxygen_cores_eV": 122.71, "elements'_shares": {"O": 0.68, "Pb": 0.28}}, "conduction_edge": {"over_the_mean_potential_at_the_oxygen_cores_eV": 124.63, "elements'_shares": {"Ti": 0.93}}}, "changes": {"from": "Ruddlesden–Popper Sr₅Ti₄O₁₃, stress-free", "1000 over the mean static permittivity": {"r²SCAN+rVV10": 2.2, "LDA": 1.3, "methods_agree_on_the_sign": "yes"}, "the permittivity between fields of ±1 MV/cm along the most polarisable axis": {"r²SCAN+rVV10": -1.0, "LDA": 1.0, "methods_agree_on_the_sign": "too close to tell"}, "the gap, in eV": {"r²SCAN+rVV10": -0.33, "LDA": -0.36, "HSE06": -0.63, "dielectric-dependent hybrid": -0.6, "methods_agree_on_the_sign": "yes"}}, "a_further_search": "A search three times as long as the first, from another seed, ended no more than 0.5 meV per formula unit lower in PBEsol.", "r²SCAN+rVV10_structure": {"cell_A": [[3.911, 3.886, -0.039], [3.917, -3.891, -0.05], [-1.751, -1.967, -18.015]], "fractional_positions": {"Sr": "0.2071 0.4896 0.4256; 0.1020 0.4929 0.2143; 0.9996 0.4995 0.9998; 0.2929 0.0104 0.5744; 0.6028 0.9926 0.2152; 0.3980 0.0071 0.7857; 0.5004 0.0005 0.0002; 0.8972 0.5074 0.7848", "Pb": "0.7307 0.0078 0.4307; 0.7693 0.4922 0.5693", "Ti": "0.3405 0.5077 0.6744; 0.4461 0.5020 0.8912; 0.1595 0.9923 0.3256; 0.8432 0.0067 0.6758; 0.0539 0.9980 0.1088; 0.9471 0.0015 0.8925; 0.6568 0.4933 0.3242; 0.5529 0.4985 0.1075", "O": "0.1209 0.2580 0.6790; 0.0953 0.7637 0.6712; 0.1901 0.2691 0.8907; 0.2159 0.7689 0.8974; 0.3271 0.5027 0.5647; 0.3941 0.5297 0.7840; 0.3791 0.2420 0.3210; 0.6194 0.2841 0.6822; 0.3099 0.2309 0.1093; 0.6885 0.2469 0.8868; 0.1729 0.9973 0.4353; 0.7949 0.0649 0.5682; 0.1059 0.9703 0.2160; 0.9120 0.9991 0.7840; 0.9906 0.0156 0.0000; 0.4047 0.7363 0.3288; 0.5902 0.7855 0.6755; 0.2841 0.7311 0.1026; 0.7140 0.7464 0.8934; 0.9098 0.7145 0.3245; 0.8806 0.2159 0.3178; 0.7860 0.7536 0.1066; 0.8115 0.2531 0.1132; 0.7051 0.4351 0.4318; 0.5880 0.5009 0.2160; 0.5094 0.4844 0.0000"}}, "notes_on_the_results": {"doubts": ["In PBEsol a vibration that carries a dipole is so soft that the static permittivity along b (the most polarisable axis in PBEsol) is uncertain by more than 20%.", "The functionals differ more than twofold on the static permittivity along b (the most polarisable axis in PBEsol)."]}, "run_times": ["a search with the learned potential PET-MAD, 2 runs (44 atoms): 416 to 533 s each on 16 vCPUs (AMD EPYC).", "a search with the learned potential PET-MAD (44 atoms): 513 s on 32 vCPUs (AMD EPYC).", "PBEsol relaxation in VASP, 26 runs (44 atoms): 330 to 2,020 s each on 32 vCPUs (AMD EPYC, Intel Xeon).", "PBEsol forces on displaced atoms in VASP, 23 runs (44 atoms): 1,171 to 3,504 s each on 32 vCPUs (AMD EPYC, Intel Xeon).", "r²SCAN+rVV10 relaxation in VASP, 2 runs (44 atoms): 2,081 to 6,196 s each on 32 vCPUs (AMD EPYC, Intel Xeon).", "PBEsol permittivity and Born charges by perturbation theory in VASP, 2 runs (44 atoms): 7,354 to 7,469 s each on 32 vCPUs (AMD EPYC, Intel Xeon).", "r²SCAN+rVV10 forces on displaced atoms in VASP, 18 runs (44 atoms): 1,108 to 2,329 s each on 32 vCPUs (AMD EPYC, Intel Xeon).", "r²SCAN+rVV10 relaxation under constant forces in VASP, 3 runs (44 atoms): 2,413 to 3,213 s each on 32 vCPUs (AMD EPYC, Intel Xeon).", "PBEsol relaxation under constant forces in VASP, 3 runs (44 atoms): 851 to 1,871 s each on 32 vCPUs (AMD EPYC, Intel Xeon).", "LDA relaxation in VASP, 2 runs (44 atoms): 607 to 1,407 s each on 32 vCPUs (AMD EPYC, Intel Xeon).", "LDA forces on displaced atoms in VASP, 7 runs (44 atoms): 787 to 2,117 s each on 32 vCPUs (AMD EPYC, Intel Xeon).", "LDA permittivity and Born charges by perturbation theory in VASP (44 atoms): 4,778 s on 32 vCPUs (AMD EPYC).", "LDA relaxation under constant forces in VASP, 2 runs (44 atoms): 1,229 to 1,275 s each on 32 vCPUs (AMD EPYC).", "r²SCAN+rVV10 levels on a fine mesh in VASP (44 atoms): 696 s on 32 vCPUs (AMD EPYC).", "PBEsol levels on a fine mesh in VASP, 2 runs (44 atoms): 360 to 558 s each on 32 vCPUs (AMD EPYC, Intel Xeon).", "LDA levels on a fine mesh in VASP (44 atoms): 500 s on 32 vCPUs (Intel Xeon).", "HSE06 single point in VASP (44 atoms): 2,714 s on 32 vCPUs (AMD EPYC).", "dielectric-dependent hybrid single point in VASP (44 atoms): 2,915 s on 32 vCPUs (AMD EPYC)."]}